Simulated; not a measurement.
{"formula": "BaSrPd4Sn2", "space_group": "P-6m2", "property": "plasma frequency and Fermi velocity", "method": {"name": "r²SCAN", "program": "The DFT code and BoltzTraP2 26.3.1", "known_error": "In our tests on 28 metals, its plasma frequencies missed the measured ones by 13% in the median and were mostly too high, most of all in the magnets Fe and FeSn, at 1.7 and 2.6 times the measured."}, "notes": ["BoltzTraP2 interpolated the bands from 1323 irreducible k-points. The sums over the Fermi surface are at 300 K, without spin–orbit coupling. The plasma frequency is Drude's, unscreened. All electrons are taken to have one mean free path λ, which isn't calculated. Correlations that make electrons heavier are left out."], "values": {"plasma_frequency_eV": 5.54, "rms_fermi_velocity_1e5_m_per_s": 7.42, "resistivity_times_mean_free_path_1e-16_ohm_m2": 13.0, "lowest_plasma_frequency_eV": 1.49, "highest_plasma_frequency_eV": 6.7, "resistivity_times_mean_free_path_along_best_axis_1e-16_ohm_m2": 9.02, "resistivity_times_mean_free_path_along_worst_axis_1e-16_ohm_m2": 114}, "structure": {"cell": {"a": 4.617, "c": 10.828}, "sites": [["Ba", "1a", 0, 0, 0], ["Sr", "1d", "1/3", "2/3", 0.5], ["Pd", "2g", 0, 0, 0.3031], ["Pd", "2h", "1/3", "2/3", 0.2141], ["Sn", "2i", "2/3", "1/3", 0.2592]], "relaxed_in": "r²SCAN", "starting_structure": "a calculated one from the Open Quantum Materials Database"}, "ground_state": {"method": "r²SCAN", "program": "dft", "energy_above_hull_meV_per_atom": 19, "magnetic_order": "none"}, "notes_on_the_results": {"notes": ["The plasma frequency is 6.70 eV in the ab plane and 1.49 along c, with a root mean square of 5.54. On their own k-mesh, these sums have 0.53 states per eV and atom at the Fermi level.", "The resistivity times λ is 9.02 × 10⁻¹⁶ Ω m² in the ab plane and 114 along c, with a harmonic mean of 13.0."]}, "run_times": {"this_property": ["r²SCAN single point with band energies, 2 runs (8 atoms, 324 k-points): 18 s (bands at 42 k-points) and 30 s (bands at 96 k-points) on 4 vCPUs (AMD EPYC).", "r²SCAN single point with band energies, 7 runs (8 atoms, 324 k-points): from 20 s (bands at 220 k-points) to 39 s (bands at 1,323 k-points) on 16 vCPUs (AMD EPYC), summing to 3.4 min.", "BoltzTraP2, band interpolation and Boltzmann transport, 5 runs (8 atoms, 5 bands): from 6 s (42 irreducible k-points) to 23 s (1,323 irreducible k-points) on 4 vCPUs, summing to 52 s.", "Together these used 61 vCPU-minutes."]}}